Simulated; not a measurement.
{"formula": "BaPd2Zn", "space_group": "Pmmn", "property": "plasma frequency and Fermi velocity", "method": {"name": "r²SCAN", "program": "The DFT code and BoltzTraP2 26.3.1", "known_error": "In our tests on 28 metals, its plasma frequencies missed the measured ones by 13% in the median and were mostly too high, most of all in the magnets Fe and FeSn, at 1.7 and 2.6 times the measured."}, "notes": ["BoltzTraP2 interpolated the bands from 1232 irreducible k-points. The sums over the Fermi surface are at 300 K, without spin–orbit coupling. The plasma frequency is Drude's, unscreened. All electrons are taken to have one mean free path λ, which isn't calculated. Correlations that make electrons heavier are left out."], "values": {"plasma_frequency_eV": 4.0, "rms_fermi_velocity_1e5_m_per_s": 6.46, "resistivity_times_mean_free_path_1e-16_ohm_m2": 21.1, "lowest_plasma_frequency_eV": 2.14, "highest_plasma_frequency_eV": 5.15, "resistivity_times_mean_free_path_along_best_axis_1e-16_ohm_m2": 14.0, "resistivity_times_mean_free_path_along_worst_axis_1e-16_ohm_m2": 59.0}, "structure": {"origin_choice": 2, "cell": {"a": 4.379, "b": 7.118, "c": 6.023}, "sites": [["Ba", "2a", 0.25, 0.25, 0.136], ["Pd", "4e", 0.25, 0.0563, 0.6226], ["Zn", "2b", 0.25, 0.75, 0.3817]], "relaxed_in": "r²SCAN", "starting_structure": "a calculated one from the Alexandria database"}, "ground_state": {"method": "r²SCAN", "program": "dft", "energy_above_hull_meV_per_atom": 43, "magnetic_order": "none"}, "notes_on_the_results": {"notes": ["The plasma frequency is 5.15 eV along a, 4.13 along b and 2.14 along c, with a root mean square of 4.00. On their own k-mesh, these sums have 0.34 states per eV and atom at the Fermi level.", "The resistivity times λ is 14.0 × 10⁻¹⁶ Ω m² along a, 18.6 along b and 59.0 along c, with a harmonic mean of 21.1."]}, "run_times": {"this_property": ["r²SCAN single point with band energies (8 atoms, 240 k-points, bands at 81 k-points): 21 s on 4 vCPUs (Intel Xeon).", "r²SCAN single point with band energies, 6 runs (8 atoms, 240 k-points): from 7 s (bands at 192 k-points) to 21 s (bands at 480 k-points) on 16 vCPUs, summing to 77 s.", "BoltzTraP2, band interpolation and Boltzmann transport, 4 runs (8 atoms, 4 bands): from 4 s (81 irreducible k-points) to 8 s (1,232 irreducible k-points) on 4 vCPUs (Intel Xeon), summing to 21 s.", "Together these used 23 vCPU-minutes."]}}